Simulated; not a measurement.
{"formula": "SrIrO3", "space_group": "Cmcm", "property": "a calculation that gave no result", "of": {"calculation": "magnetocrystalline anisotropy", "settings": {"functional": "r2SCAN", "self-consistent": false}}, "method": {"name": "magnetocrystalline anisotropy, for the crystal as relaxed in r²SCAN", "program": "dft"}, "notes": ["The remaining notes are on the crystal's structure and ground state.", "Without a U, r²SCAN can turn an insulating oxide or halide with moments into a metal.", "The magnetic orders were compared without spin–orbit coupling, which is strong on Ir, and can change which is lowest.", "r²SCAN can give a metal moments that are too large, or that the real one lacks, and can choose the wrong order."], "structure": {"cell": {"a": 3.231, "b": 10.178, "c": 7.474}, "sites": [["Sr", "4c", 0, 0.2482, 0.25], ["Ir", "4a", 0, 0, 0], ["O", "4c", 0, 0.934, 0.25], ["O", "8f", 0, 0.3805, 0.5453]], "relaxed_in": "r²SCAN", "starting_structure": "a calculated one from the Open Quantum Materials Database"}, "ground_state": {"method": "r²SCAN", "program": "dft", "energy_above_hull_meV_per_atom": 0, "magnetic_order": "antiferromagnetic"}, "notes_on_the_results": {"notes": ["The anisotropy is not settled, since the spins' response to spin–orbit coupling could not be solved.", "The remaining notes are on the crystal's structure and ground state.", "Spin–orbit coupling takes the ground state's density of states at the Fermi level from 0.27 to 0.38 per eV per atom."]}, "run_times": {"this_calculation": ["r²SCAN single point with force-theorem magnetic anisotropy, stopped by an error (20 atoms, 160 k-points, spin-polarised): 1.7 min on 16 vCPUs (AMD EPYC)."]}}